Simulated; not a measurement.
{"property": "formation energy and charge levels of a defect in a 2D semiconductor or insulator", "host": "monolayer GaS (GaSe type)", "formula": "GaS", "defect": "Al on a site of Ga", "symbol": "Al_Ga", "series": ["Atoms on a site of Ga, in monolayer GaS, with what is put in changing", "Monolayers with Al on the site of a cation, with the host changing"], "method": "Plane-wave PAW DFT in our DFT code, on a free-standing monolayer that repeats only in its plane, with no symmetry and no vibrations. r²SCAN+rVV10 made 65 rough relaxations in a cell of 48 sites at one k-point, from different sites, remade bonds, random moves and net spins, and from the lowest neutral shapes among 120 relaxations in the learned potential PET-MAD and in another. r²SCAN+rVV10 relaxed the lowest few at each charge in the main cell of 144 sites at Γ, and HSE06, which has no dispersion here, relaxed the lowest few of those, and each charge's shape at the next. r²SCAN+rVV10 also tried HSE06's lowest. rev-vdW-DF2 relaxed only r²SCAN+rVV10's lowest, or failing that HSE06's. Each of these three functionals has its own lattice, which is held. Forces were brought under 0.025 eV/Å. The charges from −2 to +2 were tried. The screened hybrid is a single point on HSE06's structure. It is r²SCAN with a share of exact exchange that follows the sheet's calculated screening, from 15% at short range to 100% at long range. Spin–orbit coupling is only in the values that name it, which are single points with any moment along the normal. Each listed charge's lowest state in the main cell was tested by our DFT code's search for lower electronic states. A charged cell is corrected to a lone defect by our own form of the dielectric-slab correction (after Komsa and others, Phys. Rev. X 4, 031044), with r²SCAN+rVV10's static polarisabilities and the far atoms' potentials.", "lab_check_and_known_error": "This kind missed its lab check for levels, sites and ionisation energies, and passed it for the type of doping. The levels were measured by tunnelling in Mo and W dichalcogenides on substrates, while these sheets are free, and are themselves uncertain by 0.1 to 0.35 eV. With spin–orbit shifts added, HSE06's one-electron levels missed 21 measured depths by 0.30 eV on average (14% of the gap, against a mark of 10%), mostly by being shallower, and ordered 87% of clearly different pairs rightly. Its charge transition levels missed 12 by 0.29 eV (15%), the screened hybrid's by 0.27 (14%), and both ordered only 55% rightly. HSE06 had the measured type of doping in 24 of 26 cases, and the site, shape or spin in 10 of 14, some of them measured on thicker crystals, and two hosts' ionisation energies missed by 3% on average. Before doubtful measurements were set aside those were 25 of 29, 10 of 15 and, for three hosts, 6%. No formation energy was checked against a measurement. In r²SCAN+rVV10, and mostly in Mo and W dichalcogenides, a cell about twice as large moved formation energies and levels by 0.02 eV on average (under 1% of the mean energy or gap), though a shallow carrier's can move by 0.2. In that functional VASP repeated 49 formation energies to 0.02 eV on average (0.7% of their mean size), and 99 levels to under 0.01 eV (0.3% of the gap). In 59 cases from across this kind, a search with three times the starts found an HSE06 state that was over 0.1 eV lower (4% of a typical gap) at 10 of 195 charges, by up to 0.85 eV, though at none in a Mo or W dichalcogenide.", "definitions": "A defect counts as named while its guests stay near their sites and no other atom leaves its own by most of a bond. Other defects of the same atoms, such as swaps, weren't searched in full. Charge transition levels are thermodynamic, between the lowest shapes and spins found at each charge, and include the weakly screened energy of charging a sheet in vacuum. Of the band gaps, only the screened hybrid's and G₀W₀'s have that energy too, so a level just beyond another method's edge (a negative depth) can be inside a free sheet's gap. The screened hybrid's depths can be a few tenths of an eV too large, as its gap is mostly wider than G₀W₀'s and lacks spin–orbit coupling. A substrate or a dielectric would narrow the gap, and make donors and acceptors shallower. A carrier spreads over the cell if its mean weight on the outer half of the atoms is over 60% of that on all. A charge that is only such a carrier isn't counted, and a method that doesn't hold a charge has no value for its levels. A defect that is positive at mid-gap acts as a donor, and one that is negative as an acceptor, while a neutral one may still be a deep trap. There two charges are given where a level lies within 0.1 eV, and a neutral defect's spread carrier counts as given up. The screening length is 2π times the in-plane polarisability. One-electron levels are Kohn–Sham eigenvalues above that method's valence band, aligned by the far atoms with no charge correction. They're among the ten bands on either side of the last filled one, less those that spread over the cell. Without spin or spin–orbit coupling each holds two electrons. HSE06's solid reservoirs have r²SCAN+rVV10's cells, which are scaled to its own minimum unless they hold layers, chains or molecules. In a limit that is rich in one of the host's elements, the monolayer sets the other's, and no further compound is considered. A method in which the monolayer is unstable against its elements has no such limits. Heights count from the bent sheet, and nearest atoms are in Å from the defect's middle, with z along the normal. Moments are Hirshfeld's. A small v is a vacancy.", "notes": ["In HSE06 the level to the charge -2 lies well inside the conduction band, and isn't listed.", "In the screened hybrid the charge +1 is stable over less than 0.15 eV, which is within the method's error.", "In the screened hybrid the charge -1 is stable over less than 0.15 eV, which is within the method's error."], "host_values": {"lattice_constants_Å": {"HSE06": [3.598], "r²SCAN+rVV10": [3.577], "rev-vdW-DF2": [3.61]}, "bonds_in_HSE06_Å": {"Ga–S": [2.33], "Ga–Ga": [2.46]}, "band_gap_eV": {"HSE06": 3.24, "screened hybrid": 4.29, "r²SCAN+rVV10": 2.81, "rev-vdW-DF2": 2.43, "r²SCAN+rVV10 with spin–orbit coupling": 2.8, "G₀W₀ from r²SCAN, on HSE06's structure": 4.25}, "valence_band_from_the_vacuum_eV": {"HSE06": -6.78, "screened hybrid": -7.34, "r²SCAN+rVV10": -6.49, "rev-vdW-DF2": -6.45, "r²SCAN+rVV10 with spin–orbit coupling": -6.49}, "static_screening_length_in_r²SCAN+rVV10_Å": 32.8, "carriers_trapped_by_the_perfect_sheet": {"about": "In the same cells and methods, the sheet with no defect was searched for a pair of holes or of electrons that traps itself, from joined atoms and broken bonds, and in HSE06 for a single carrier, from a few distortions. A positive depth means that they are lower trapped than in the band, and a negative one that the state is metastable. No barrier to trapping was calculated, and none of this was checked against a measurement.", "states": [{"carriers": "two electrons", "structure_in_HSE06": "Of the host's atoms, these have drawn together: Ga–Ga from 4.36 to 2.71 Å. Of the host's atoms, these have drawn apart: Ga–S from 2.33 to 3.26 Å and Ga–S from 2.33 to 3.27 Å.", "transition": "(0/-2)", "below_the_conduction_band_eV": {"HSE06": -0.64, "screened hybrid": -0.13, "r²SCAN+rVV10": -0.77}}, {"carriers": "a hole", "structure_in_HSE06": "No bond is made or broken. The largest moment is 0.12 μB, on Ga.", "transition": "(+1/0)", "above_the_valence_band_eV": {"HSE06": -0.27, "screened hybrid": 0.25}}, {"carriers": "two holes", "structure_in_HSE06": "Of the host's atoms, these have drawn apart: Ga–Ga from 2.46 to 4.32 Å.", "transition": "(+2/0)", "above_the_valence_band_eV": {"HSE06": -0.43, "screened hybrid": 0.01, "r²SCAN+rVV10": -0.83}}]}, "formation_energy_eV_per_formula_unit": {"HSE06": -1.55, "r²SCAN+rVV10": -1.46, "rev-vdW-DF2": -1.28}}, "formation_energy_when_neutral_eV": {"from fcc Al and solid Ga (Cmce)": {"HSE06": -0.55, "r²SCAN+rVV10": -0.56, "rev-vdW-DF2": -0.64}, "on the two limits": "They are lower bounds, since a guest's own compounds with the host's elements may form first, which can raise them by several eV.", "Ga-rich, with Al from fcc Al": {"HSE06": -0.55, "r²SCAN+rVV10": -0.56, "rev-vdW-DF2": -0.64}, "S-rich, with Al from fcc Al": {"HSE06": -2.1, "r²SCAN+rVV10": -2.02, "rev-vdW-DF2": -1.92}}, "charge_with_the_Fermi_level_at_mid_gap": {"HSE06": "0", "screened hybrid": "0", "r²SCAN+rVV10": "0", "rev-vdW-DF2": "0"}, "charges_stable_within_the_gap": {"HSE06": [0], "screened hybrid": [1, 0, -1]}, "charge_transition_levels": [{"transition": "(+2/+1)", "caution": "Some of these results are doubtful; see the notes after them.", "from_the_vacuum_eV": {"HSE06": -7.3, "screened hybrid": -7.47, "r²SCAN+rVV10": -7.6, "r²SCAN+rVV10 with spin–orbit coupling": -7.6}, "above_the_valence_band_eV": {"HSE06": -0.53, "screened hybrid": -0.13, "r²SCAN+rVV10": -1.1, "r²SCAN+rVV10 with spin–orbit coupling": -1.11}, "below_the_conduction_band_eV": {"HSE06": 3.77, "screened hybrid": 4.42, "r²SCAN+rVV10": 3.91, "r²SCAN+rVV10 with spin–orbit coupling": 3.91}, "notes_on_the_results": {"caution": ["In HSE06 and the screened hybrid the perfect sheet's own level for trapped holes is deeper than this one or within 0.2 eV of it, so in this step the defect holds them little better, if at all. At the charge +2 the carrier is lower when spread over the cell in r²SCAN+rVV10, where a higher state that holds it is counted."]}}, {"transition": "(+1/0)", "from_the_vacuum_eV": {"HSE06": -6.95, "screened hybrid": -6.97, "r²SCAN+rVV10": -6.84, "r²SCAN+rVV10 with spin–orbit coupling": -6.84}, "above_the_valence_band_eV": {"HSE06": -0.17, "screened hybrid": 0.36, "r²SCAN+rVV10": -0.35, "r²SCAN+rVV10 with spin–orbit coupling": -0.35}, "below_the_conduction_band_eV": {"HSE06": 3.41, "screened hybrid": 3.93, "r²SCAN+rVV10": 3.15, "r²SCAN+rVV10 with spin–orbit coupling": 3.15}, "notes_on_the_results": {"caution": ["In HSE06 and the screened hybrid the perfect sheet's own level for trapped holes is deeper than this one or within 0.2 eV of it, so in this step the defect holds them little better, if at all."]}}, {"transition": "(0/-1)", "from_the_vacuum_eV": {"HSE06": -3.22, "screened hybrid": -3.17}, "above_the_valence_band_eV": {"HSE06": 3.56, "screened hybrid": 4.16}, "below_the_conduction_band_eV": {"HSE06": -0.32, "screened hybrid": 0.13}}], "agreement_of_the_methods": "HSE06, r²SCAN+rVV10 and rev-vdW-DF2 agree on the sign of the formation energy from the elements, and span 0.09 eV, or 14% of the largest. HSE06, screened hybrid, r²SCAN+rVV10 and rev-vdW-DF2 agree on its charge at mid-gap. From the vacuum, the 3 functionals' (+2/+1) levels span 0.30 eV, or 9% of HSE06's gap. From the vacuum, the 3 functionals' (+1/0) levels span 0.13 eV, or 4% of HSE06's gap. From the vacuum, the 2 functionals' (0/-1) levels span 0.05 eV, or 2% of HSE06's gap.", "states": [{"charge": 2, "method": "HSE06", "net_spin_μB": 0, "structure": "One Al lies 1.03 Å outwards from a site of Ga, with 3 S at 2.17 Å. From it, that site's other neighbours are 1 Ga at 4.32 Å.", "Bader_charges_e": ["Al +2.28"], "one_electron_levels_in_the_gap_eV": {"HSE06": ["2.42: empty, 44% on Ga, 37% on S, 18% on Al", "2.79: empty, 52% on Ga, 44% on S", "3.02 (×2): empty, 62% on Ga, 37% on S", "3.09: empty, 44% on Ga, 44% on S, 12% on Al"], "r²SCAN+rVV10 with spin–orbit coupling": ["1.74 (×2): empty", "2.34 (×2): empty", "2.58 (×4): empty", "2.73 (×2): empty"]}, "charge_correction_eV": 3.2, "nearest_atoms": ["Al 0.00 0.00 2.18", "S 1.88 -1.09 2.28", "S 0.00 2.17 2.27", "S -1.88 -1.08 2.27", "Ga 0.00 0.00 -2.15"]}, {"charge": 1, "method": "HSE06", "net_spin_μB": 1, "structure": "One Al lies 0.23 Å outwards from a site of Ga, with 3 S at 2.24 Å and 1 Ga at 2.78 Å.", "largest_moments_μB": ["Ga 0.23", "Al 0.18", "S 0.10", "S 0.10", "S 0.10", "S 0.07", "S 0.07"], "Bader_charges_e": ["Al +2.07"], "one_electron_levels_in_the_gap_eV": {"HSE06": ["0.75: down, empty, 51% on S, 30% on Ga, 18% on Al"], "r²SCAN+rVV10 with spin–orbit coupling": ["0.07: empty"]}, "charge_correction_eV": 0.79, "nearest_atoms": ["Al 0.00 0.00 1.45", "S 0.00 2.10 2.21", "S 1.82 -1.05 2.21", "S -1.82 -1.05 2.21", "Ga 0.00 0.00 -1.33"], "next_states_found": [{"higher_by_eV": {"HSE06": 0.09}, "net_spin_μB": 1, "structure": "One Al lies 0.13 Å outwards from a site of Ga, with 3 S at 2.28 (×2) and 2.30 Å and 1 Ga at 2.52 Å."}]}, {"charge": 0, "method": "HSE06", "net_spin_μB": 0, "structure": "One Al lies 0.12 Å outwards from a site of Ga, with 3 S at 2.29 Å and 1 Ga at 2.51 Å.", "Bader_charges_e": ["Al +2.15"], "one_electron_levels_in_the_gap_eV": {"HSE06": [], "r²SCAN+rVV10 with spin–orbit coupling": []}, "nearest_atoms": ["Al 0.00 0.00 1.36", "S 1.80 -1.04 2.31", "S 0.00 2.08 2.31", "S -1.80 -1.04 2.31", "Ga 0.00 0.00 -1.16", "Ga -1.81 3.11 1.22", "Ga 1.80 3.11 1.22", "Ga -3.60 0.01 1.22", "Ga 1.79 -3.12 1.22", "Ga -1.80 -3.12 1.22", "Ga 3.60 0.01 1.22"]}, {"charge": -1, "method": "HSE06", "net_spin_μB": 1, "structure": "One Al lies 0.10 Å outwards and 0.07 Å sideways from a site of Ga, with 3 S at 2.29 (×2) and 2.33 Å and 1 Ga at 2.48 Å.", "largest_moments_μB": ["Ga 0.07", "Al 0.07", "Ga 0.06", "Ga 0.06", "Ga 0.05", "Ga 0.05"], "Bader_charges_e": ["Al +2.12"], "one_electron_levels_in_the_gap_eV": {"HSE06": ["0.02 (×2): up, filled, 65% on S, 35% on Ga", "3.02: up, filled, 56% on Ga, 37% on S, 7% on Al", "0.03 (×3): down, filled, 64% on S, 34% on Ga"]}, "charge_correction_eV": 0.75, "nearest_atoms": ["Al 0.00 0.00 1.34", "S -0.08 2.06 2.34", "S 1.74 -1.10 2.34", "S -1.84 -1.06 2.31", "Ga -0.01 -0.01 -1.15", "Ga 1.74 3.01 1.22", "Ga 3.48 0.00 1.22", "Ga -1.84 -3.13 1.21", "Ga -3.63 -0.03 1.21", "Ga -1.86 3.08 1.23", "Ga 1.74 -3.15 1.23"]}], "run_times": ["r²SCAN+rVV10 single point in our DFT code (48 atoms): 14 s on 4 vCPUs (AMD EPYC).", "r²SCAN+rVV10 rough relaxations of the search, up to eight in turn, in our DFT code, 14 runs (48 atoms): 19 to 1,393 s each on 4 vCPUs (AMD EPYC, Intel Xeon).", "relaxations with a learned potential, and not DFT (48 atoms): 5 s on one shared H100.", "relaxations with the learned potential PET-MAD, and not DFT (48 atoms): 59 s on 16 vCPUs (Intel Xeon).", "r²SCAN+rVV10 single point in our DFT code, 6 runs (144 atoms): 38 to 206 s each on 16 vCPUs (AMD EPYC, Intel Xeon).", "r²SCAN+rVV10 relaxation in our DFT code, 9 runs (144 atoms): 63 to 695 s each on 16 vCPUs (AMD EPYC, Intel Xeon).", "HSE06 single point in our DFT code (144 atoms): 14 s on one H200.", "HSE06 relaxation in our DFT code, 7 runs (144 atoms): 135 to 981 s each on 16 vCPUs (AMD EPYC, Intel Xeon).", "HSE06 relaxation in our DFT code, 3 runs (144 atoms): 11 to 22 s each on one H200.", "HSE06 relaxation in our DFT code, 2 runs (144 atoms): 28 to 29 s each on one H100.", "HSE06 search for a lower electronic state in our DFT code, 4 runs (144 atoms): 560 to 1,368 s each on 32 vCPUs (AMD EPYC, AMD EPYC 9755, Intel Xeon).", "r²SCAN+rVV10 search for a lower electronic state in our DFT code, 4 runs (144 atoms): 135 to 338 s each on 16 vCPUs (AMD EPYC, Intel Xeon).", "screened hybrid single point in our DFT code (144 atoms): 35 s on one H200.", "screened hybrid single point with a search for a lower electronic state in our DFT code, 3 runs (144 atoms): 842 to 2,914 s each on 32 vCPUs (AMD EPYC, Intel Xeon).", "rev-vdW-DF2 single point in our DFT code (144 atoms): 43 s on 16 vCPUs (AMD EPYC).", "rev-vdW-DF2 relaxation with a search for a lower electronic state in our DFT code, 5 runs (144 atoms): 80 to 581 s each on 16 vCPUs (AMD EPYC, Intel Xeon).", "r²SCAN+rVV10 spin–orbit single point in our DFT code (144 atoms): 12 s on one H200.", "r²SCAN+rVV10 spin–orbit single point with a search for a lower electronic state in our DFT code, 2 runs (144 atoms): 147 to 348 s each on 32 vCPUs (Intel Xeon).", "HSE06 search for a lower electronic state in our DFT code (144 atoms): 28 s on one H200.", "screened hybrid single point with a search for a lower electronic state in our DFT code, 2 runs (144 atoms): 38 to 95 s each on one H200.", "r²SCAN+rVV10 spin–orbit single point with a search for a lower electronic state in our DFT code (144 atoms): 33 s on one H100.", "HSE06 search for a lower electronic state in our DFT code (144 atoms): 35 s on one H100.", "r²SCAN+rVV10 spin–orbit single point with a search for a lower electronic state in our DFT code (144 atoms): 12 s on one H200."]}